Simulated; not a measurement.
{"material": "amorphous Si₅₈Ca₃₄Al₈ oxynitride with 32% N", "family": "silicate glasses and oxynitrides", "design": {"base": "Si", "second": "Al", "second_percent": 8, "third": "Ca", "third_percent": 34, "fourth": null, "fourth_percent": 0, "nitrogen": 32}, "nominal_atomic_percent": {"Al": 3.34, "Ca": 14.19, "N": 18.65, "O": 39.63, "Si": 24.2}, "method": "One cell of this glass, which learned potentials quenched from the melt and DFT then relaxed. One cell's values scatter about the glass's. Springs kept the hot anions from pairing. So fast a quench leaves more disorder than a real glass has, and the composition may really crystallise or unmix. VASP then calculated the cells in r²SCAN+rVV10 at one k-point, without spin. A cell counts as relaxed if no force is over 0.15 eV/Å. A learned potential proposes how the ions follow a strain or a field, and directions in which it slides are pinned. That can leave one cell's modulus a fifth too high. The moduli are Voigt's averages, an upper bound. Neighbours are counted within 1.32 times the cation's usual distance to its three nearest anions, and their means are over the cations. The mean bond length averages each kind of bond's median. The formation energy is from the elements' crystals and molecules, whose runs had their own cutoff and k-meshes, with no correction. The electrons' responses are plain r²SCAN's. The spectrum is of independent electrons on a finer mesh, with the empty bands raised by HSE06's shift. Tauc's line is fitted where α is 30,000 to 200,000 per cm, and no gap is given where it ends well below the cells' lowest transitions. The index is at 633 nm, from ε∞ in a finite field, with that spectrum's dispersion.", "check_against_measurements": {"summary": "Against measurements on dense films and bulk glasses of oxides and oxynitrides, this method's mean error, and its root-mean-square error in a change, were: density 1% low and 5% (45 cases); Young's modulus 18% low and 21% (29 cases); index 1% high and 3% (34 cases); dielectric constant κ 3% low and 37% (76 cases); Tauc gap 13% low and 23% (31 cases, and 1 with no value). Over amorphous materials of all sorts, they were 1% high and 2% for 50 bond lengths, and 1% high and 13% for 53 coordination numbers. No formation energy or thermal conductivity was compared.", "properties": {"density": {"bar": "met", "least_change_taken_as_resolved": "12%"}, "Young's modulus": {"bar": "missed, with an error in a change of 21% (23% among films), against a bar of 11% and 64% for predicting no change", "least_change_taken_as_resolved": "26%"}, "refractive index": {"bar": "missed, with an error in a change of 4.1% among films, against a bar of 3.5% and 19% for predicting no change", "least_change_taken_as_resolved": "7%"}, "dielectric constant κ": {"bar": "missed, with an error in a change of 37% (45% among films), against a bar of 15% and 90% for predicting no change", "least_change_taken_as_resolved": "45%"}, "Tauc gap": {"bar": "missed, with an error in a change of 23%, against a bar of 9% and 39% for predicting no change", "least_change_taken_as_resolved": "26%"}, "mean bond length": {"bar": "missed, with an error in a change of 2.7% among films, against a bar of 2% and 22% for predicting no change", "least_change_taken_as_resolved": "4%"}, "mean coordination number": {"bar": "missed, with an error in a change of 13% (15% among films), against a bar of 10% and 69% for predicting no change", "least_change_taken_as_resolved": "17%"}}}, "atoms_in_the_cell": {"Al": 4, "Ca": 14, "N": 18, "O": 39, "Si": 23}, "density_g_per_cm3": 2.826, "youngs_modulus_gpa": 103.089, "mean_coordination": 4.854, "mean_bond_length_angstrom": 2.044, "formation_energy_ev_per_atom": -2.525, "static_dielectric_constant": 9.493, "refractive_index": 1.749, "tauc_gap_ev": 5.286, "bulk_modulus_gpa": 74.661, "shear_modulus_gpa": 40.59, "electronic_dielectric_constant": 2.991, "hse06_gap_between_levels_at_gamma_ev": 4.556, "failures": [], "structure_from_the_learned_potential": {"cubic_cell_side_angstrom": 10.932, "positions_angstrom": {"Al": [[3.185, 10.196, 6.239], [10.636, 8.303, 8.594], [9.01, 5.548, 9.783], [7.993, 2.798, 5.611]], "Ca": [[7.107, 6.506, 6.415], [10.497, 2.897, 3.329], [5.707, 10.804, 4.712], [3.591, 4.297, 6.516], [0.549, 5.963, 2.433], [9.847, 9.441, 0.918], [1.404, 0.938, 0.755], [4.677, 5.848, 9.453], [4.642, 6.913, 3.058], [5.65, 4.276, 0.85], [4.318, 1.952, 9.75], [5.316, 9.389, 0.931], [7.892, 1.433, 1.88], [2.903, 9.585, 9.722]], "N": [[7.626, 8.68, 10.905], [8.345, 10.449, 8.74], [8.132, 5.706, 0.495], [7.802, 10.503, 5.867], [2.239, 7.322, 3.266], [9.238, 3.236, 1.203], [9.782, 1.068, 10.647], [1.793, 3.995, 2.211], [9.55, 3.754, 9.372], [5.468, 9.892, 9.457], [8.609, 1.715, 4.298], [4.558, 4.463, 3.127], [10.304, 10.15, 4.66], [6.958, 8.522, 7.84], [10.099, 6.99, 9.754], [4.081, 7.829, 8.248], [1.257, 9.895, 2.337], [1.464, 7.67, 8.87]], "O": [[3.303, 8.476, 1.002], [5.541, 0.161, 2.498], [2.126, 1.089, 9.398], [1.319, 5.531, 0.015], [0.243, 7.579, 5.109], [6.048, 8.643, 3.746], [3.532, 1.972, 2.567], [6.3, 5.98, 4.395], [2.467, 6.823, 6.137], [7.15, 4.189, 2.571], [3.536, 0.726, 5.311], [5.701, 2.077, 0.851], [9.583, 5.11, 3.001], [6.455, 3.402, 5.008], [2.4, 9.214, 5.103], [5.782, 6.895, 0.983], [10.417, 0.75, 2.396], [0.8, 7.799, 0.843], [3.4, 3.875, 10.867], [8.571, 7.988, 4.8], [2.654, 3.211, 4.665], [5.599, 5.097, 7.322], [2.866, 5.433, 8.256], [10.743, 9.753, 9.628], [1.767, 1.995, 6.769], [4.833, 9.832, 6.645], [1.135, 1.156, 4.252], [2.04, 10.397, 7.517], [9.375, 3.713, 6.322], [0.756, 3.002, 10.89], [8.316, 5.483, 8.088], [8.118, 7.693, 2.275], [8.138, 10.14, 3.221], [10.7, 0.848, 8.006], [3.716, 0.374, 0.548], [5.95, 3.904, 9.582], [4.743, 2.648, 7.613], [9.683, 8.738, 7.026], [7.429, 2.994, 7.504]], "Si": [[9.99, 2.76, 10.705], [6.103, 4.482, 3.855], [3.181, 3.517, 3.059], [1.406, 0.907, 7.975], [1.902, 4.063, 0.498], [9.849, 0.184, 9.257], [0.405, 10.82, 3.426], [8.116, 9.675, 7.238], [7.129, 9.411, 9.483], [8.765, 0.09, 4.592], [5.255, 8.988, 7.985], [7.393, 7.22, 0.836], [8.846, 3.932, 7.85], [2.68, 6.976, 7.829], [9.993, 8.637, 5.338], [5.945, 3.646, 7.987], [8.59, 4.648, 1.813], [1.885, 7.733, 4.866], [2.285, 1.722, 5.236], [7.624, 8.579, 3.544], [2.007, 8.452, 1.961], [0.755, 6.904, 10.3], [4.622, 1.168, 1.648]]}}, "structure_relaxed_by_dft": {"cubic_cell_side_angstrom": 10.879, "positions_angstrom": {"Al": [[3.24, 10.065, 6.201], [10.651, 8.257, 8.58], [8.954, 5.53, 9.795], [7.843, 2.871, 5.538]], "Ca": [[7.447, 6.242, 6.056], [10.414, 2.858, 3.256], [5.705, 10.875, 4.7], [3.368, 4.305, 6.61], [0.358, 5.895, 2.379], [9.818, 9.537, 0.994], [1.478, 0.943, 0.786], [5.525, 6.249, 8.846], [4.607, 6.965, 3.1], [5.344, 4.345, 0.686], [4.297, 1.829, 9.651], [5.322, 9.356, 1.034], [7.742, 1.473, 1.845], [2.928, 9.479, 9.767]], "N": [[7.651, 8.668, 0.002], [8.281, 10.41, 8.68], [8.112, 5.721, 0.54], [7.777, 10.392, 5.82], [2.094, 7.119, 3.303], [9.17, 3.23, 1.193], [9.601, 1.033, 10.613], [1.63, 3.892, 2.222], [9.411, 3.734, 9.295], [5.468, 9.898, 9.502], [8.606, 1.762, 4.356], [4.41, 4.518, 3.019], [10.311, 10.169, 4.711], [6.89, 8.458, 7.832], [10.092, 6.902, 9.663], [4.035, 8.044, 8.053], [1.267, 9.789, 2.399], [1.534, 7.598, 8.904]], "O": [[3.34, 8.362, 1.174], [5.605, 0.278, 2.483], [2.15, 0.881, 9.291], [1.277, 5.418, 0.031], [0.387, 7.67, 5.326], [6.1, 8.65, 3.75], [3.498, 1.97, 2.56], [6.334, 5.885, 4.221], [2.431, 6.545, 6.248], [6.961, 4.049, 2.404], [3.448, 0.626, 5.179], [5.616, 2.116, 0.748], [9.355, 5.026, 3.084], [6.286, 3.264, 4.827], [2.942, 8.802, 5.101], [5.82, 6.964, 1.091], [10.38, 0.719, 2.347], [0.813, 7.721, 0.862], [3.235, 3.492, 0.02], [8.657, 7.955, 4.776], [2.66, 3.209, 4.666], [5.642, 4.979, 6.967], [3.304, 5.524, 8.465], [10.693, 9.71, 9.599], [1.763, 1.979, 6.738], [4.909, 10.152, 6.73], [1.105, 1.221, 4.192], [1.867, 10.267, 7.247], [8.967, 4.112, 6.26], [0.654, 2.897, 10.767], [7.987, 5.509, 8.242], [8.221, 7.731, 2.295], [8.184, 10.156, 3.213], [10.619, 0.874, 7.987], [3.702, 0.301, 0.598], [5.831, 3.991, 9.395], [4.599, 2.592, 7.514], [9.637, 8.706, 7.054], [7.306, 2.889, 7.442]], "Si": [[9.85, 2.711, 10.629], [5.958, 4.405, 3.708], [3.076, 3.509, 3.032], [1.373, 0.816, 7.876], [1.782, 3.927, 0.509], [9.767, 0.173, 9.22], [0.417, 10.779, 3.421], [8.058, 9.594, 7.211], [7.115, 9.396, 9.484], [8.763, 0.138, 4.619], [5.26, 9.145, 7.952], [7.424, 7.242, 0.904], [8.577, 3.984, 7.867], [2.791, 6.943, 7.915], [10.028, 8.667, 5.395], [5.802, 3.594, 7.828], [8.436, 4.587, 1.814], [1.991, 7.525, 4.942], [2.277, 1.706, 5.194], [7.679, 8.603, 3.556], [1.978, 8.316, 2.043], [0.777, 6.821, 10.274], [4.598, 1.208, 1.622]]}}, "run_times": ["melt and quench on the learned potential PET-MAD-S 1.6 (with VASP's single points, to correct its pressure), 6 runs (98 to 103 atoms): 6,938 to 8,764 s each on 4 vCPUs (AMD EPYC).", "r²SCAN+rVV10 relaxation in VASP, 6 runs (98 to 103 atoms): 293 to 1,116 s each on 16 vCPUs (AMD EPYC).", "r²SCAN response to a field in VASP, 4 runs (98 to 103 atoms): 899 to 1,632 s each on 16 vCPUs (AMD EPYC, Intel Xeon).", "r²SCAN+rVV10 force constants in VASP, 4 runs (98 to 103 atoms): 409 to 888 s each on 16 vCPUs (AMD EPYC, Intel Xeon).", "r²SCAN+rVV10 elastic constants in VASP, 6 runs (98 to 103 atoms): 681 to 1,642 s each on 16 vCPUs (AMD EPYC, Intel Xeon).", "HSE06 levels in VASP, 4 runs (98 to 103 atoms): 113 to 228 s each on 16 vCPUs (AMD EPYC, Intel Xeon).", "r²SCAN optical spectrum in VASP, 4 runs (98 to 103 atoms): 574 to 938 s each on 16 vCPUs (AMD EPYC, Intel Xeon)."]}